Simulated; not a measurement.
{"formula": "Ca2AgIn5", "space_group": "I4/mmm", "property": "optical response and colour of a metal", "method": {"name": "r²SCAN", "program": "dft", "known_error": "In our tests on 21 metals, its reflectance near 633 nm missed the measured one by 4 percentage points in the median, but by 19 to 28 in copper, TiN and AuAl₂, and in an earlier test by 38 in VN."}, "notes": ["The spectrum is that of independent particles, without local fields or spin–orbit coupling. The free electrons' damping isn't calculated, but taken as 0.1 eV. The transitions between bands are smeared by 0.1 eV, and their lifetimes, which would smooth peaks and dips, are left out.", "A reflectance is a flat surface's at normal incidence, and the colour is that of its mirror reflection in daylight. They and ε are means over polarisations. The film is free-standing and has that mean ε, and the sunlight is AM1.5G. The sphere is far smaller than the wavelength, and a value for a range is a mean over photon energy.", "The lowest plasmon is taken as the first energy at which ε₁ rises through zero with an ε₂ under 2, or under 5 if that zero is sharp. The strongest peak of energy loss can lie far higher. Over 8 eV ε₁ often grazes zero, so the plasmon can be many eV wide, and another zero could have counted. Its energy hasn't been tested against measurement."], "structure": {"cell": {"a": 6.506, "c": 9.34}, "sites": [["Ca", "4c", 0, 0.5, 0], ["Ag", "2a", 0, 0, 0], ["In", "2b", 0, 0, 0.5], ["In", "8f", 0.25, 0.25, 0.25]], "relaxed_in": "r²SCAN", "starting_structure": "a calculated one from the Alexandria database"}, "values": {"unscreened_plasma_energy_of_free_electrons_eV": 6.06, "least_unscreened_plasma_energy_over_polarisations_eV": 5.7, "polarisation_of_plasmon_and_onset": "none, as they are those of the mean ε", "lowest_plasmon_eV": 11.41, "interband_onset_eV": null, "reflectance_percent": {"450 nm": 80, "550 nm": 82, "633 nm": 82, "650 nm": 82}, "permittivity_at_633_nm": {"ε1": -24, "ε2": 16}, "interband_ε2": {"0.5 eV": 104, "0.75 eV": 77, "1 eV": 49, "1.25 eV": 38, "1.5 eV": 31, "2 eV": 15, "3 eV": 4.8, "5 eV": 4.5}, "plasmonic_quality_−ε1/ε2_at_633_nm": 1.5, "colour_CIELAB": {"L*": 93, "a*": -1, "b*": 1, "C*": 1}, "sunlight_absorbed_by_an_opaque_piece_percent": 19, "daylight_through_a_10_nm_film_percent": 24, "width_of_hyperbolic_range_eV": 0.0, "absorption_of_a_small_sphere_in_water_um2_per_um3": {"400 to 700 nm": 12, "700 to 1350 nm": 2.2}, "mean_interband_ε2_from_800_to_2500_nm": 55}, "ground_state": {"method": "r²SCAN", "program": "dft", "energy_above_hull_meV_per_atom": 103, "magnetic_order": "none"}, "notes_on_the_results": {"notes": ["The free electrons' plasma energy is 6.06 eV (6.2 across c and 5.7 along c). With the transitions between bands, the lowest plasmon lies at 11.41 eV, where the mean ε₁ rises through zero and ε₂, with the free electrons' part, is 0.27.", "Up to 8 eV, the mean ε₂ of the transitions between bands has a local peak of 4.5 at 5.0 eV. It is already over 1 at 0.3 eV, the lowest energy that is looked at, so no onset is given. A clear window, in which it stays under 1 just above the plasmon, is looked for only where the plasmon lies under 5 eV.", "At 633 nm, by axis, ε is −26 + 12i across c and −21 + 23i along c. Depending on the polarisation, it reflects 85% across c and 75% along c, a contrast of 10 points.", "The absorption of a small sphere of it in water has no strong, clear peak between 0.5 and 5 eV, but rises to 111 μm² per μm³ by 5 eV. The sphere's plasmon needs ε₁ near −3.5 and a small ε₂."]}, "run_times": {"this_property": ["r²SCAN single point with independent-particle optics (8 atoms, 7×7×7 k-mesh, 121 bands, k·p interpolation between the k-points): 1.9 min on 4 vCPUs (Intel Xeon)."]}}